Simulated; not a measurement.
{"formula": "CsHoCdTe3", "space_group": "Cmcm", "property": "point defect", "of": {"defect": "In on Cd's site"}, "method": {"name": "r²SCAN+rVV10 supercell at one k-point, searched from several starting structures in PBEsol, corrected for its size, and set against HSE06's band edges", "program": "VASP 6.6.1, with our DFT code for the band edges and the permittivity, and pydefect 0.10.1 for the correction"}, "notes": ["Charges from +1 to −1 were calculated, in a supercell of 48 atoms whose images lie 10.7 Å apart. There, at one mean-value k-point, away from Γ, VASP relaxed eleven defect structures with PBEsol, and then, with r²SCAN+rVV10, the best at each charge that the defect held. A relaxation stops, often at its first step in the second functional, once it is predicted to gain under 4 meV more in the first or 8 meV in the second, and that gain is counted. One that runs out of steps may have up to 50 meV left. The size correction (after Kumagai and Oba) uses a static permittivity of 7.3 to 14.3 by axis.", "Only the nearest neighbours are listed, so longer bonds may be left out.", "The remaining notes are on the crystal's structure and ground state.", "Ho is calculated as trivalent, with its 4f electrons held in the core, so their moment and levels are left out. Its PAW file is pslibrary's, regenerated with an added f projector that was set by agreement with VASP.", "The gap in r²SCAN+rVV10 is typically 20 to 30% too narrow, by our tests.", "With spin–orbit coupling a gap in r²SCAN+rVV10 is usually too narrow, so it needn't be nearer the real one than the gap without.", "The ground state's values with spin–orbit coupling are our DFT code's without it, plus the changes that VASP finds in r²SCAN, since our DFT code can't add it with our PAW files that hold 4f electrons in the core."], "caution": "Some of these results are doubtful; see the notes after them.", "values": {"host_band_gap_eV": 2.19, "stable_charges": null, "transition_levels": [{"charges": "+1/0", "above_valence_band_eV": null, "below_conduction_band_eV": null}, {"charges": "0/-1", "above_valence_band_eV": null, "below_conduction_band_eV": null}], "formation_energy_with_fermi_level_at_valence_band_top_eV": {"+1": -0.73, "0": null, "-1": 2.57}, "formation_energy_with_fermi_level_in_mid_gap_eV": null, "growth_for_these_energies": {"favours_the_defect": "most", "chemical_potentials_from_elements_at_0_K_eV": {"In": 0.0, "Cd": -0.28}, "in_equilibrium_with": ["solid CsHoTe₂ (structure by analogy)", "solid InTe (structure by analogy)"]}, "unpaired_electrons": {"+1": 0, "0": 1, "-1": 0}}, "structure": {"cell": {"a": 4.476, "b": 16.729, "c": 11.731}, "sites": [["Cs", "4c", 0, 0.2512, 0.25], ["Ho", "4a", 0, 0, 0], ["Cd", "4c", 0, 0.5414, 0.25], ["Te", "4c", 0, 0.936, 0.25], ["Te", "8f", 0, 0.3758, 0.5442]], "relaxed_in": "r²SCAN+rVV10", "starting_structure": "a measured one from the Crystallography Open Database"}, "ground_state": {"method": "r²SCAN+rVV10", "program": "our DFT code", "energy_above_hull_meV_per_atom": 0, "magnetic_order_without_4f_moments": "none"}, "notes_on_the_results": {"notes": ["Aligned by the mean electrostatic potential, HSE06's valence-band top lies 0.21 eV below r²SCAN+rVV10's, and its conduction-band bottom 0.15 eV above r²SCAN+rVV10's, whose gap is 1.83 eV with the supercell's settings. These values leave out spin–orbit coupling, which narrows the ground state's gap by 0.25 eV. The 4f electrons of Ho are held in the core, so any band edge, level or trapping that they would bring is left out. Unless it is said below, a deep level stays put while those edges move, so its depth changes by that edge's shift.", "The charges' crossing (+1/−1) lies 1.65 eV above the valence-band top.", "At a charge of +1, it has 4 Te at 2.75 to 2.80 Å, where Cd had 4 Te at 2.78 to 2.85 Å. At a charge of −1, it has 4 Te at 2.90 to 3.11 Å and 1 Ho at 3.10 Å, where Cd had 4 Te at 2.78 to 2.85 Å, and lies 0.4 Å off the site. At a charge of 0 the defect has the localised electron. 34% of its orbital is on one In, with 47% in all on four Te nearby. The In's 4 bonds to Te, of 2.75 to 2.80 Å, lengthen by between 0.14 and 0.17 Å.", "The following capture's numbers are only for information, and aren't settled, since the energy of one of its two charges isn't. At a charge of 0 the defect can capture a hole from the valence-band top, which frees 1.50 eV. The atoms then move, by 5.5 amu^½ Å in mass-weighted distance, and give 0.57 eV to phonons, so the emission peaks at 0.93 eV. Of that relaxation, 0.13 eV is the correction for the cell's size, mostly for the ions' polarisation beyond it. The motion and its forces are only those within the cell. By the forces that set off that motion, the phonons' mean energy is 13 meV, and so the Huang–Rhys factor is 43. That makes the band 0.20 eV wide at half its height in the cold, and 0.41 eV at 300 K. The two states' parabolas cross 0.38 eV up, which is the classical barrier to capture without light. Any error in HSE06's gap passes into these energies.", "At a charge of 0 the electron is loosely trapped. In our tests such ones came out up to 1.1 eV deeper than in HSE06, so that charge's energy and levels aren't settled. That charge may be the lowest in mid-gap, so the energy there isn't settled.", "These numbers aren't settled, and are only for information. The charges that came out stable are +1, 0 and −1. With the Fermi level at the valence-band top, the formation energy came out at 0.77 eV at a charge of 0. A localised carrier's energy is from an orbital of the distorted cell without it, and moves with its band edge from r²SCAN to HSE06. Counted from the valence-band top, the runs put the level (+1/0) at 1.50 eV and the level (0/−1) at 1.80 eV. In mid-gap the formation energy came out at 0.36 eV.", "With the Fermi level less than 0.73 eV above the valence-band top its energy is below zero, so it would form until it had pushed the Fermi level back.", "The remaining notes are on the crystal's structure and ground state.", "The ground state's band edges weren't searched for again with spin–orbit coupling, so its gap with that may be too wide."], "on_the_method": {"known_error": "Twenty donors' levels were 0.15 eV from measured ones on average, but the seven deeper than 0.1 eV were 0.4 off and the worst 1.4; formation energies were 0.5 eV off for Schottky and Frenkel pairs, nearly all in halides, and a like calculation of neutral oxygen vacancies was 0.8 eV off."}}, "run_times": {"this_property": ["Our DFT code, r²SCAN single point, 2 runs (12 atoms): 14 s (24 k-points) and 29 s (120 k-points) on 4 vCPUs (Intel Xeon).", "Our DFT code, r²SCAN single point with band energies (12 atoms, 24 k-points, bands at 48 k-points): 6 s on 16 vCPUs (AMD EPYC).", "Our DFT code, r²SCAN single point with band energies, 2 runs (12 atoms): 20 s (24 k-points, bands at 8 k-points) and 31 s (81 k-points, bands at 4 k-points) on 4 vCPUs (Intel Xeon).", "Our DFT code, HSE06 single point with band energies (12 atoms, 24 k-points, bands at 1 k-point): 2.5 min on 16 vCPUs (AMD EPYC).", "Our DFT code, r²SCAN DFPT Γ-point phonons, permittivity and Born charges with their ground state (12 atoms, 48 k-points, 256-point k-mesh for the field's response in a reduced basis): 9.7 min on 16 vCPUs (AMD EPYC).", "pydefect, finite-size charge corrections, 14 runs: 2 s each on 4 vCPUs, summing to 28 s.", "Its runs, timed or not, include those on the perfect crystal, and any on an element, but not those behind its hull of competing phases."]}}